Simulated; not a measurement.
{"formula": "MgZnPdF6", "space_group": "P-31c", "property": "vacancy", "of": {"defect": "Pd vacancy", "charge": 0}, "method": {"name": "r²SCAN supercell, relaxed in a fixed cell", "program": "dft", "known_error": "In 25 pure metals the vacancy's energy was 0.3 eV from the measured one on average and up to 1.1 eV off, and five vacancies other than O's in compounds with a gap were 0.2 to 1.1 eV too low; no alloy or metallic compound was checked, and of magnetic compounds only two oxides, whose O vacancies were 0.3 and 0.9 eV too high."}, "notes": ["Only the neutral defect was calculated, though in a crystal with a gap a charged one may cost less.", "The remaining notes are on the crystal's structure and ground state.", "r²SCAN can choose the wrong magnetic order, or give one to a crystal that really has none."], "caution": "The crystal's structure or ground state is in some doubt; see the notes after the results.", "structure": {"cell": {"a": 5.219, "c": 9.154}, "sites": [["Mg", "2c", "1/3", "2/3", 0.25], ["Zn", "2d", "2/3", "1/3", 0.25], ["Pd", "2b", 0, 0, 0], ["F", "12i", 0.0061, 0.3524, 0.1341]], "relaxed_in": "r²SCAN", "starting_structure": "a calculated one from the Alexandria database"}, "values": {"formation_energy_with_its_atom_put_in_its_element_eV": null, "element_as": null, "change_of_net_moment_muB": null}, "ground_state": {"method": "r²SCAN", "program": "dft", "energy_above_hull_meV_per_atom": 30, "magnetic_order": "antiferromagnetic"}, "notes_on_the_results": {"notes": ["Its energy isn't settled. It changes the moments of atoms over 5.2 Å away by up to 0.8 μB, so the supercell has left the crystal's magnetic state. In a supercell of 72 atoms that repeats every 10.4 Å, the calculation gave 3.49 eV for the vacancy, against fcc Pd (space group Fm-3m, ferromagnetic in r²SCAN, unlike the real metal; the moments lower that metal by about 10 meV per Pd atom). A lone vacancy's energy in this crystal may be very different, so nothing here counts as a value. A learned potential (PET-OMat) gave DFT its first guess. Two further starting structures for DFT had a new bond between two of the vacancy's anions. Those gave no clearly lower form.", "The remaining notes are on the crystal's structure and ground state.", "Without a U, the gap in r²SCAN of a compound with moments on an open d shell can be several times too narrow."]}, "run_times": {"this_property": ["The learned potential PET-OMat, relaxations of a supercell with a vacancy (71 atoms, 1 defect position): 35 s on 16 vCPUs (Intel Xeon).", "r²SCAN relaxation in a fixed cell, 4 runs (9 k-points, spin-polarised): from 55 s (72 atoms, 6 steps) to 2.6 min (71 atoms, 16 steps) on 16 vCPUs (AMD EPYC), summing to 7.1 min.", "r²SCAN single point, 4 runs (spin-polarised): from 14 s (18 atoms, 108 k-points) to 91 s (71 atoms, 3×3×3 k-mesh) on 16 vCPUs, summing to 2.9 min.", "r²SCAN single point (18 atoms, 36 k-points, spin-polarised): 11 s on 4 vCPUs (AMD EPYC).", "Together these used 2.8 vCPU-hours.", "Its runs, timed or not, include those on the perfect crystal, but not any shared ones behind its element's energy."]}}